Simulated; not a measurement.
{"pair": "K–Zn", "atomic_numbers": [19, 30], "series": ["Short-range repulsion between K and another atom", "Short-range repulsion between Zn and another atom"], "about": "The energy of two neutral atoms as they're pushed together, over that of the separate atoms in the same method. It sets how an ion scatters and slows in plasma etching, sputtering and implantation. Each value is that of the lowest electronic state found with the nuclei at rest. A real collision can be too fast to stay in that state, and can eject electrons, and in a solid the neighbours change the last few eV.", "method": "All-electron calculations in PySCF, spin-unrestricted, with scalar relativity (spin-free X2C), Gaussian nuclei, density fitting and no spin–orbit coupling. The basis is Dyall's uncontracted all-electron triple-zeta one, to which we added even-tempered diffuse functions, and d and f functions in its gaps. It has no counterpoise correction. Of the functionals, r²SCAN is the main one, and only ωB97M-V has a term for dispersion.", "search": "At each distance r²SCAN searched the spins and the numbers of filled σ, π, δ and φ orbitals, in the like double-zeta basis, with real orbitals and the symmetry C2v. It moved one electron at a time, tried the neighbouring distances' configurations and orbitals, and tried opposite spins on the two atoms. The other methods ranked up to twelve of its configurations within 2 eV of its lowest, in that basis. Its own lowest few and each of theirs were then run in the triple-zeta basis, where each method gives its lowest. They all start from r²SCAN's orbitals, so they can miss a state that it puts higher or lacks, as where Hartree–Fock would part the two spins further, or slide into another of the same symmetry. No solution's stability was tested, so one may be a saddle point, and too high. For each free atom, up to eight within 2 eV were run in every method. A d-block atom was also run from every high-spin filling of its s and d orbitals, and of their hybrids. Under about 100 eV, Hartree–Fock then made a like search of its own for the pair, and gives the lower of its two results. MP2 and CCSD(T) weren't run on that search's states.", "correlated_methods": "CCSD(T) is unrestricted MP2 in the triple-zeta basis, plus the difference between CCSD(T) and MP2 in the double-zeta one, without its highest empty orbitals. For the pair it's the lowest over the configurations that are lowest in r²SCAN, ωB97M-V or MP2. A run with an amplitude over 0.6 has broken down, and isn't counted, for the pair or for an atom. CCSD(T) also needs the same Hartree–Fock determinant in both bases. So under 100 eV it isn't given where a jump in the difference between their MP2 correlation energies suggests otherwise, as at about 0.2% of points. MP2 and CCSD(T) correlate the outer 29 of the 49 electrons, and are given only at distances where a gap still lies between those and the rest. In MP2 tests of four heavy pairs that freeze shallow shells, that raised the repulsion by up to 4% at 20 to 110 eV, and by up to 16% at a few eV.", "formulas": "ZBL, Kr–C and Molière aren't calculations of this pair. They're the general screened Coulomb formulas that simulators of sputtering and implantation use, with the last two on Firsov's screening length, as in SDTrimSP's manual (Mutzke et al., report IPP 2019-02).", "numerical_checks": "A sample of 89 pairs was searched again, about twice as widely. Atoms with open d shells are the hardest to search, and there is one such atom in 39 of those pairs, and two in 14. Of the sample's 1845 distances, the second search was over 0.05 eV lower at 5 (at worst by 0.08 eV, for Mg–La at 2.2 Å, or 4% of its energy of 2.11 eV), and the first at 4 (at worst by 0.12 eV, for Br–Zr at 2 Å, or 7.1% of its energy of -1.67 eV). At 24 test geometries of 12 pairs, a much finer grid, exact integrals on the same density, and dropping fewer nearly dependent functions each moved r²SCAN's repulsion by at most 0.004 eV, and at most 0.7%.", "lab_check": "This sort of pair hasn't been checked against measurements, which we have only for pairs of noble gases. Pairs of noble gases missed our check against 26 curves of 14 pairs, which were fitted to the scattering of fast beams between 1954 and 1974, and mostly come from one review (Leonas, Sov. Phys. Usp. 15, 266 (1973)). At the middles of those curves, from 0.4 to 78 eV, r²SCAN's closest approach is off by a mean 5.4% (the mark was 5%, the signed mean is +3.7% and the worst 13%), CCSD(T)'s by 5.4% and the ZBL formula's by 9.7%. In its changes between pairs, of a mean 0.61 Å, r²SCAN is off by 21% (the mark was a third), with the right sign in 219 of the 222 over 0.1 Å.", "free_atoms_in_r²SCAN": {"K": {"spin": 1, "highest_filled_level_eV": -2.59}, "Zn": {"spin": 0, "highest_filled_level_eV": -6.22}}, "energies_eV": [{"distance_Å": 0.2, "r²SCAN": 10636.8, "LDA": 10617.4, "PBE0": 10633.2, "ωB97M-V": 10638.7, "Hartree–Fock": 10645.9, "MP2": 10646.8, "CCSD(T)": 10645.7, "ZBL": 10395.7, "Kr–C": 10448.2, "Molière": 10127.7}, {"distance_Å": 0.25, "r²SCAN": 6526.6, "LDA": 6510.7, "PBE0": 6523.7, "ωB97M-V": 6527.9, "Hartree–Fock": 6533.3, "MP2": 6534.0, "CCSD(T)": 6533.0, "ZBL": 6434.4, "Kr–C": 6542.3, "Molière": 6465.4}, {"distance_Å": 0.3, "r²SCAN": 4198.3, "LDA": 4185.8, "PBE0": 4196.1, "ωB97M-V": 4199.6, "Hartree–Fock": 4201.8, "MP2": 4203.7, "CCSD(T)": 4202.4, "ZBL": 4213.5, "Kr–C": 4334.1, "Molière": 4406.4}, {"distance_Å": 0.35, "r²SCAN": 2839.9, "LDA": 2829.5, "PBE0": 2838.3, "ωB97M-V": 2841.3, "Hartree–Fock": 2842.8, "MP2": 2844.8, "CCSD(T)": 2843.5, "ZBL": 2877.0, "Kr–C": 2988.0, "Molière": 3144.0}, {"distance_Å": 0.4, "r²SCAN": 2013.4, "LDA": 2004.7, "PBE0": 2012.2, "ωB97M-V": 2014.8, "Hartree–Fock": 2016.2, "MP2": 2018.0, "CCSD(T)": 2016.8, "ZBL": 2029.6, "Kr–C": 2122.9, "Molière": 2318.3}, {"distance_Å": 0.45, "r²SCAN": 1477.8, "LDA": 1470.3, "PBE0": 1477.0, "ωB97M-V": 1479.2, "Hartree–Fock": 1481.2, "MP2": 1482.5, "CCSD(T)": 1481.4, "ZBL": 1470.1, "Kr–C": 1545.0, "Molière": 1751.0}, {"distance_Å": 0.5, "r²SCAN": 1087.9, "LDA": 1081.6, "PBE0": 1087.7, "ωB97M-V": 1089.7, "Hartree–Fock": 1092.1, "MP2": 1091.9, "CCSD(T)": 1091.6, "ZBL": 1088.1, "Kr–C": 1146.8, "Molière": 1346.5}, {"distance_Å": 0.6, "r²SCAN": 578.5, "LDA": 574.3, "PBE0": 578.4, "ωB97M-V": 579.7, "Hartree–Fock": 580.6, "MP2": 580.5, "CCSD(T)": 580.1, "ZBL": 627.4, "Kr–C": 663.0, "Molière": 827.1}, {"distance_Å": 0.7, "r²SCAN": 327.3, "LDA": 324.3, "PBE0": 327.5, "ωB97M-V": 328.5, "Hartree–Fock": 329.3, "MP2": 328.8, "CCSD(T)": 328.6, "ZBL": 381.1, "Kr–C": 403.1, "Molière": 526.0}, {"distance_Å": 0.8, "r²SCAN": 199.5, "LDA": 197.1, "PBE0": 199.9, "ωB97M-V": 200.6, "Hartree–Fock": 202.0, "MP2": 200.7, "CCSD(T)": 200.8, "ZBL": 240.6, "Kr–C": 254.7, "Molière": 342.3}, {"distance_Å": 0.9, "r²SCAN": 128.5, "LDA": 126.5, "PBE0": 129.0, "ωB97M-V": 129.6, "Hartree–Fock": 131.5, "MP2": 129.5, "CCSD(T)": 129.8, "ZBL": 156.5, "Kr–C": 165.8, "Molière": 226.6}, {"distance_Å": 1.0, "r²SCAN": 85.15, "LDA": 83.47, "PBE0": 85.73, "ωB97M-V": 86.23, "Hartree–Fock": 88.58, "MP2": 86.08, "CCSD(T)": 86.55, "ZBL": 104.2, "Kr–C": 110.4, "Molière": 152.0}, {"distance_Å": 1.1, "r²SCAN": 57.03, "LDA": 55.58, "PBE0": 57.66, "ωB97M-V": 58.09, "Hartree–Fock": 60.62, "MP2": 57.82, "CCSD(T)": 58.4, "ZBL": 70.85, "Kr–C": 74.89, "Molière": 102.9}, {"distance_Å": 1.2, "r²SCAN": 38.47, "LDA": 37.23, "PBE0": 39.11, "ωB97M-V": 39.47, "Hartree–Fock": 41.93, "MP2": 39.16, "CCSD(T)": 39.75, "ZBL": 49.02, "Kr–C": 51.52, "Molière": 70.33}, {"distance_Å": 1.3, "r²SCAN": 26.27, "LDA": 25.22, "PBE0": 26.9, "ωB97M-V": 27.18, "Hartree–Fock": 29.42, "MP2": 26.93, "CCSD(T)": 27.43, "ZBL": 34.46, "Kr–C": 35.84, "Molière": 48.38}, {"distance_Å": 1.4, "r²SCAN": 18.29, "LDA": 17.4, "PBE0": 18.87, "ωB97M-V": 19.09, "Hartree–Fock": 21.05, "MP2": 18.95, "CCSD(T)": 19.32, "ZBL": 24.58, "Kr–C": 25.16, "Molière": 33.48}, {"distance_Å": 1.5, "r²SCAN": 13.04, "LDA": 12.28, "PBE0": 13.56, "ωB97M-V": 13.73, "Hartree–Fock": 15.42, "MP2": 13.7, "CCSD(T)": 13.96, "ZBL": 17.77, "Kr–C": 17.79, "Molière": 23.29}, {"distance_Å": 1.6, "r²SCAN": 9.521, "LDA": 8.891, "PBE0": 9.998, "ωB97M-V": 10.13, "Hartree–Fock": 11.57, "MP2": 10.18, "CCSD(T)": 10.34, "ZBL": 13.0, "Kr–C": 12.65, "Molière": 16.27}, {"distance_Å": 1.8, "r²SCAN": 5.396, "LDA": 4.96, "PBE0": 5.783, "ωB97M-V": 5.862, "Hartree–Fock": 6.963, "MP2": 5.993, "CCSD(T)": 6.059, "ZBL": 7.198, "Kr–C": 6.493, "Molière": 8.036}, {"distance_Å": 2.0, "r²SCAN": 3.217, "LDA": 2.918, "PBE0": 3.526, "ωB97M-V": 3.571, "Hartree–Fock": 4.448, "MP2": 3.649, "CCSD(T)": 3.723, "ZBL": 4.142, "Kr–C": 3.381, "Molière": 4.017}, {"distance_Å": 2.2, "r²SCAN": 1.972, "LDA": 1.657, "PBE0": 2.187, "ωB97M-V": 2.244, "Hartree–Fock": 2.866, "MP2": 2.193, "CCSD(T)": 2.255, "ZBL": 2.46, "Kr–C": 1.781, "Molière": 2.029}, {"distance_Å": 2.4, "r²SCAN": 1.172, "LDA": 0.842, "PBE0": 1.267, "ωB97M-V": 1.322, "Hartree–Fock": 1.847, "MP2": 1.287, "CCSD(T)": 1.335, "ZBL": 1.499, "Kr–C": 0.946, "Molière": 1.033}, {"distance_Å": 2.6, "r²SCAN": 0.611, "LDA": 0.347, "PBE0": 0.688, "ωB97M-V": 0.741, "Hartree–Fock": 1.181, "MP2": 0.728, "CCSD(T)": 0.759, "ZBL": 0.933, "Kr–C": 0.506, "Molière": 0.53}, {"distance_Å": 2.8, "r²SCAN": 0.265, "LDA": 0.058, "PBE0": 0.332, "ωB97M-V": 0.385, "Hartree–Fock": 0.749, "MP2": 0.392, "CCSD(T)": 0.407, "ZBL": 0.59, "Kr–C": 0.273, "Molière": 0.273}, {"distance_Å": 3.0, "r²SCAN": 0.061, "LDA": -0.1, "PBE0": 0.122, "ωB97M-V": 0.175, "Hartree–Fock": 0.473, "MP2": 0.197, "CCSD(T)": 0.199, "ZBL": 0.378, "Kr–C": 0.148, "Molière": 0.142}, {"distance_Å": 3.25, "r²SCAN": -0.071, "LDA": -0.188, "PBE0": -0.015, "ωB97M-V": 0.038, "Hartree–Fock": 0.267, "MP2": 0.069, "CCSD(T)": 0.061, "ZBL": 0.219, "Kr–C": 0.069, "Molière": 0.063}], "closest_approach": {"about": "The turning point of a head-on collision with that energy in the centre-of-mass frame, by interpolating each method's energies.", "values": [{"energy_eV": 1, "distance_Å": {"r²SCAN": 2.453, "LDA": 2.353, "PBE0": 2.481, "ωB97M-V": 2.499, "Hartree–Fock": 2.673, "MP2": 2.49, "CCSD(T)": 2.504, "ZBL": 2.57, "Kr–C": 2.382, "Molière": 2.41}, "formulas'_errors_in_%_of_r²SCAN's_distance": {"ZBL": 4.8, "Kr–C": -2.9, "Molière": -1.8}, "of_the_methods_but_Hartree–Fock": {"spread_in_%_of_r²SCAN's_distance": 6.2, "against_ZBL": "all stop the atoms closer together"}}, {"energy_eV": 3, "distance_Å": {"r²SCAN": 2.028, "LDA": 1.99, "PBE0": 2.068, "ωB97M-V": 2.075, "Hartree–Fock": 2.179, "MP2": 2.078, "CCSD(T)": 2.087, "ZBL": 2.123, "Kr–C": 2.037, "Molière": 2.085}, "formulas'_errors_in_%_of_r²SCAN's_distance": {"ZBL": 4.7, "Kr–C": 0.4, "Molière": 2.8}, "of_the_methods_but_Hartree–Fock": {"spread_in_%_of_r²SCAN's_distance": 4.8, "against_ZBL": "all stop the atoms closer together"}}, {"energy_eV": 10, "distance_Å": {"r²SCAN": 1.584, "LDA": 1.563, "PBE0": 1.6, "ωB97M-V": 1.604, "Hartree–Fock": 1.655, "MP2": 1.606, "CCSD(T)": 1.612, "ZBL": 1.687, "Kr–C": 1.67, "Molière": 1.738}, "formulas'_errors_in_%_of_r²SCAN's_distance": {"ZBL": 6.5, "Kr–C": 5.4, "Molière": 9.7}, "of_the_methods_but_Hartree–Fock": {"spread_in_%_of_r²SCAN's_distance": 3.1, "against_ZBL": "all stop the atoms closer together"}}, {"energy_eV": 30, "distance_Å": {"r²SCAN": 1.265, "LDA": 1.255, "PBE0": 1.27, "ωB97M-V": 1.273, "Hartree–Fock": 1.294, "MP2": 1.271, "CCSD(T)": 1.275, "ZBL": 1.341, "Kr–C": 1.35, "Molière": 1.43}, "formulas'_errors_in_%_of_r²SCAN's_distance": {"ZBL": 6.0, "Kr–C": 6.7, "Molière": 13.1}, "of_the_methods_but_Hartree–Fock": {"spread_in_%_of_r²SCAN's_distance": 1.6, "against_ZBL": "all stop the atoms closer together"}}, {"energy_eV": 100, "distance_Å": {"r²SCAN": 0.96, "LDA": 0.956, "PBE0": 0.962, "ωB97M-V": 0.963, "Hartree–Fock": 0.969, "MP2": 0.963, "CCSD(T)": 0.964, "ZBL": 1.01, "Kr–C": 1.025, "Molière": 1.108}, "formulas'_errors_in_%_of_r²SCAN's_distance": {"ZBL": 5.2, "Kr–C": 6.7, "Molière": 15.3}, "of_the_methods_but_Hartree–Fock": {"spread_in_%_of_r²SCAN's_distance": 0.8, "against_ZBL": "all stop the atoms closer together"}}, {"energy_eV": 300, "distance_Å": {"r²SCAN": 0.717, "LDA": 0.715, "PBE0": 0.717, "ωB97M-V": 0.717, "Hartree–Fock": 0.718, "MP2": 0.718, "CCSD(T)": 0.718, "ZBL": 0.751, "Kr–C": 0.763, "Molière": 0.832}, "formulas'_errors_in_%_of_r²SCAN's_distance": {"ZBL": 4.8, "Kr–C": 6.5, "Molière": 16.0}, "of_the_methods_but_Hartree–Fock": {"spread_in_%_of_r²SCAN's_distance": 0.4, "against_ZBL": "all stop the atoms closer together"}}, {"energy_eV": 1000, "distance_Å": {"r²SCAN": 0.513, "LDA": 0.512, "PBE0": 0.513, "ωB97M-V": 0.514, "Hartree–Fock": 0.514, "MP2": 0.514, "CCSD(T)": 0.514, "ZBL": 0.515, "Kr–C": 0.524, "Molière": 0.56}, "formulas'_errors_in_%_of_r²SCAN's_distance": {"ZBL": 0.3, "Kr–C": 2.1, "Molière": 9.1}, "of_the_methods_but_Hartree–Fock": {"spread_in_%_of_r²SCAN's_distance": 0.3, "against_ZBL": "all stop the atoms closer together"}}, {"energy_eV": 3000, "distance_Å": {"r²SCAN": 0.3426, "LDA": 0.3421, "PBE0": 0.3425, "ωB97M-V": 0.3426, "Hartree–Fock": 0.3427, "MP2": 0.3428, "CCSD(T)": 0.3427, "ZBL": 0.3443, "Kr–C": 0.3494, "Molière": 0.3574}, "formulas'_errors_in_%_of_r²SCAN's_distance": {"ZBL": 0.5, "Kr–C": 2.0, "Molière": 4.3}, "of_the_methods_but_Hartree–Fock": {"spread_in_%_of_r²SCAN's_distance": 0.2, "against_ZBL": "all stop the atoms closer together"}}]}, "momentum_transfer_cross_section": {"about": "The classical scattering integral of 1 − cos θ over the impact area, at that energy in the centre-of-mass frame, by our own quadrature. A calculated curve counts only where it's positive, so the pair's attraction is left out. The nuclear stopping is the energy that the moving atom loses to one at rest, integrated over the impact area, and so is that area times half its loss in a head-on collision. It's for the elements' mean masses, and leaves out electronic stopping.", "values": [{"energy_eV": 100, "area_Å²": {"r²SCAN": 3.44, "LDA": 3.41, "PBE0": 3.46, "ωB97M-V": 3.47, "Hartree–Fock": 3.53, "MP2": 3.46, "CCSD(T)": 3.48, "ZBL": 3.82, "Kr–C": 3.93, "Molière": 4.53}, "formulas'_errors_in_%_of_r²SCAN's_area": {"ZBL": 11.0, "Kr–C": 14.2, "Molière": 31.6}, "nuclear_stopping": {"K on Zn": {"energy_in_the_laboratory_eV": 160, "eV_Å²": {"r²SCAN": 258.0, "ZBL": 286.0}}, "Zn on K": {"energy_in_the_laboratory_eV": 267, "eV_Å²": {"r²SCAN": 431.0, "ZBL": 479.0}}}}, {"energy_eV": 300, "area_Å²": {"r²SCAN": 1.97, "LDA": 1.96, "PBE0": 1.98, "ωB97M-V": 1.98, "Hartree–Fock": 1.99, "MP2": 1.98, "CCSD(T)": 1.98, "ZBL": 2.18, "Kr–C": 2.26, "Molière": 2.67}, "formulas'_errors_in_%_of_r²SCAN's_area": {"ZBL": 10.7, "Kr–C": 14.4, "Molière": 35.4}, "nuclear_stopping": {"K on Zn": {"energy_in_the_laboratory_eV": 479, "eV_Å²": {"r²SCAN": 443.0, "ZBL": 491.0}}, "Zn on K": {"energy_in_the_laboratory_eV": 802, "eV_Å²": {"r²SCAN": 741.0, "ZBL": 820.0}}}}, {"energy_eV": 1000, "area_Å²": {"r²SCAN": 1.02, "LDA": 1.02, "PBE0": 1.02, "ωB97M-V": 1.03, "Hartree–Fock": 1.03, "MP2": 1.03, "CCSD(T)": 1.03, "ZBL": 1.07, "Kr–C": 1.11, "Molière": 1.3}, "formulas'_errors_in_%_of_r²SCAN's_area": {"ZBL": 4.9, "Kr–C": 8.7, "Molière": 27.3}, "nuclear_stopping": {"K on Zn": {"energy_in_the_laboratory_eV": 1598, "eV_Å²": {"r²SCAN": 767.0, "ZBL": 804.0}}, "Zn on K": {"energy_in_the_laboratory_eV": 2672, "eV_Å²": {"r²SCAN": 1280.0, "ZBL": 1340.0}}}}, {"energy_eV": 3000, "area_Å²": {"r²SCAN": 0.504, "LDA": 0.503, "PBE0": 0.504, "ωB97M-V": 0.504, "Hartree–Fock": 0.505, "MP2": 0.505, "CCSD(T)": 0.505, "ZBL": 0.507, "Kr–C": 0.525, "Molière": 0.576}, "formulas'_errors_in_%_of_r²SCAN's_area": {"ZBL": 0.5, "Kr–C": 4.0, "Molière": 14.2}, "nuclear_stopping": {"K on Zn": {"energy_in_the_laboratory_eV": 4794, "eV_Å²": {"r²SCAN": 1130.0, "ZBL": 1140.0}}, "Zn on K": {"energy_in_the_laboratory_eV": 8017, "eV_Å²": {"r²SCAN": 1890.0, "ZBL": 1900.0}}}}]}, "electronic_states": {"about": "In r²SCAN. The screening is the energy as a share of the bare nuclei's repulsion. The spin is the excess of electrons with one spin over those with the other, or 2S. Where S² is well over S(S + 1), the determinant mixes several spin states, and its spin needn't be the true ground state's. Other methods' spins are given where their lowest configuration's differs. A dipole is positive if the second atom's end is. The next configuration's energy is over the lowest's, and is given only where one that was run lies within 1 eV. It has to differ in its numbers of σ, π, δ or φ electrons, or of doubly filled orbitals.", "values": [{"distance_Å": 0.2, "screening": 0.259, "electrons": "21 σ, 22 π, 6 δ", "spin": 5, "S²": 8.76, "highest_filled_level_eV": -2.89, "dipole_D": 0.52, "starts_tried": 17}, {"distance_Å": 0.25, "screening": 0.199, "electrons": "21 σ, 24 π, 4 δ", "spin": 1, "S²": 0.75, "highest_filled_level_eV": -4.46, "dipole_D": 0.55, "starts_tried": 8}, {"distance_Å": 0.3, "screening": 0.153, "electrons": "21 σ, 24 π, 4 δ", "spin": 1, "S²": 0.75, "highest_filled_level_eV": -4.45, "dipole_D": -0.05, "starts_tried": 9}, {"distance_Å": 0.35, "screening": 0.121, "electrons": "21 σ, 24 π, 4 δ", "spin": 1, "S²": 0.75, "highest_filled_level_eV": -4.87, "dipole_D": -2.3, "starts_tried": 13}, {"distance_Å": 0.4, "screening": 0.0981, "electrons": "22 σ, 23 π, 4 δ", "spin": 1, "S²": 0.77, "highest_filled_level_eV": -4.69, "dipole_D": -3.19, "next_configuration_eV": 0.69, "starts_tried": 14}, {"distance_Å": 0.45, "screening": 0.081, "electrons": "22 σ, 23 π, 4 δ", "spin": 1, "S²": 0.76, "highest_filled_level_eV": -3.51, "dipole_D": -4.95, "starts_tried": 16}, {"distance_Å": 0.5, "screening": 0.0663, "electrons": "23 σ, 22 π, 4 δ", "spin": 3, "S²": 3.75, "highest_filled_level_eV": -3.47, "dipole_D": -0.04, "next_configuration_eV": 0.37, "starts_tried": 17}, {"distance_Å": 0.6, "screening": 0.0423, "electrons": "24 σ, 21 π, 4 δ", "spin": 1, "S²": 0.77, "highest_filled_level_eV": -3.05, "dipole_D": -1.47, "next_configuration_eV": 0.85, "starts_tried": 15}, {"distance_Å": 0.7, "screening": 0.0279, "electrons": "24 σ, 21 π, 4 δ", "spin": 1, "S²": 0.76, "highest_filled_level_eV": -2.6, "dipole_D": -3.02, "starts_tried": 12}, {"distance_Å": 0.8, "screening": 0.0194, "electrons": "24 σ, 21 π, 4 δ", "spin": 1, "S²": 0.76, "highest_filled_level_eV": -2.53, "dipole_D": -3.83, "starts_tried": 11}, {"distance_Å": 0.9, "screening": 0.0141, "electrons": "24 σ, 21 π, 4 δ", "spin": 1, "S²": 0.76, "highest_filled_level_eV": -2.55, "dipole_D": -4.55, "starts_tried": 11}, {"distance_Å": 1.0, "screening": 0.0104, "electrons": "24 σ, 21 π, 4 δ", "spin": 1, "S²": 0.76, "highest_filled_level_eV": -2.56, "dipole_D": -5.22, "starts_tried": 13}, {"distance_Å": 1.1, "screening": 0.00764, "electrons": "24 σ, 21 π, 4 δ", "spin": 1, "S²": 0.76, "highest_filled_level_eV": -2.56, "dipole_D": -5.79, "starts_tried": 13}, {"distance_Å": 1.2, "screening": 0.00562, "electrons": "24 σ, 21 π, 4 δ", "spin": 1, "S²": 0.76, "highest_filled_level_eV": -2.54, "dipole_D": -6.22, "next_configuration_eV": 0.98, "starts_tried": 13}, {"distance_Å": 1.3, "screening": 0.00416, "electrons": "24 σ, 21 π, 4 δ", "spin": 1, "S²": 0.76, "highest_filled_level_eV": -2.5, "dipole_D": -6.52, "next_configuration_eV": 0.87, "starts_tried": 14}, {"distance_Å": 1.4, "screening": 0.00312, "electrons": "24 σ, 21 π, 4 δ", "spin": 1, "S²": 0.76, "highest_filled_level_eV": -2.45, "dipole_D": -6.73, "next_configuration_eV": 0.77, "starts_tried": 14}, {"distance_Å": 1.5, "screening": 0.00238, "electrons": "24 σ, 21 π, 4 δ", "spin": 1, "S²": 0.76, "highest_filled_level_eV": -2.38, "dipole_D": -6.86, "next_configuration_eV": 0.67, "starts_tried": 14}, {"distance_Å": 1.6, "screening": 0.00186, "electrons": "24 σ, 21 π, 4 δ", "spin": 1, "S²": 0.76, "highest_filled_level_eV": -2.31, "dipole_D": -6.93, "next_configuration_eV": 0.58, "starts_tried": 14}, {"distance_Å": 1.8, "screening": 0.00118, "electrons": "24 σ, 21 π, 4 δ", "spin": 1, "S²": 0.76, "highest_filled_level_eV": -2.16, "dipole_D": -6.96, "next_configuration_eV": 0.41, "starts_tried": 13}, {"distance_Å": 2.0, "screening": 0.000784, "electrons": "24 σ, 21 π, 4 δ", "spin": 1, "S²": 0.76, "highest_filled_level_eV": -2.03, "dipole_D": -6.92, "next_configuration_eV": 0.25, "starts_tried": 11}, {"distance_Å": 2.2, "screening": 0.000529, "electrons": "24 σ, 21 π, 4 δ", "spin": 1, "S²": 0.76, "highest_filled_level_eV": -1.93, "dipole_D": -6.92, "next_configuration_eV": 0.09, "starts_tried": 9}, {"distance_Å": 2.4, "screening": 0.000343, "electrons": "25 σ, 20 π, 4 δ", "spin": 1, "S²": 0.75, "highest_filled_level_eV": -2.42, "dipole_D": 0.78, "next_configuration_eV": 0.08, "starts_tried": 8}, {"distance_Å": 2.6, "screening": 0.000194, "electrons": "25 σ, 20 π, 4 δ", "spin": 1, "S²": 0.76, "highest_filled_level_eV": -2.44, "dipole_D": 0.2, "next_configuration_eV": 0.25, "starts_tried": 8}, {"distance_Å": 2.8, "screening": 9.04e-05, "electrons": "25 σ, 20 π, 4 δ", "spin": 1, "S²": 0.76, "highest_filled_level_eV": -2.46, "dipole_D": -0.33, "next_configuration_eV": 0.42, "starts_tried": 8}, {"distance_Å": 3.0, "screening": 2.21e-05, "electrons": "25 σ, 20 π, 4 δ", "spin": 1, "S²": 0.76, "highest_filled_level_eV": -2.5, "dipole_D": -0.77, "next_configuration_eV": 0.57, "starts_tried": 8}, {"distance_Å": 3.25, "screening": -2.82e-05, "electrons": "25 σ, 20 π, 4 δ", "spin": 1, "S²": 0.76, "highest_filled_level_eV": -2.54, "dipole_D": -1.18, "next_configuration_eV": 0.73, "starts_tried": 8}]}, "convergence_with_the_basis": [{"distance_Å": 0.35, "r²SCAN_eV": {"double_zeta": 2878.2, "triple_zeta": 2839.9, "quadruple_zeta": 2837.2}, "triple_over_quadruple_in_%": 0.1}, {"distance_Å": 0.7, "r²SCAN_eV": {"double_zeta": 332.5, "triple_zeta": 327.3, "quadruple_zeta": 327.1}, "triple_over_quadruple_in_%": 0.1}, {"distance_Å": 1.3, "r²SCAN_eV": {"double_zeta": 26.91, "triple_zeta": 26.27, "quadruple_zeta": 26.21}, "triple_over_quadruple_in_%": 0.2}, {"distance_Å": 2.0, "r²SCAN_eV": {"double_zeta": 3.264, "triple_zeta": 3.217, "quadruple_zeta": 3.2}, "triple_over_quadruple_in_%": 0.5}], "against_VASP": {"about": "How close VASP's PAW files can come. These are other runs than those above: r²SCAN without spin and with Fermi smearing of 0.3 eV, for the pair and its atoms, so that both codes treat spin and occupations alike. The values are free energies. VASP had its PBE-made files, a cubic box of 11 Å and the stated cutoff. Its error is against PySCF with all electrons, and includes those of its frozen cores, its overlapping spheres, its cutoff and its box, and that of PySCF's basis. The box's reached 3.5% in tests with Cs, at 3 eV. VASP's error is given as a percentage only where the all-electron repulsion is over 3 eV. A null is a run that didn't converge or finish, as VASP's may not where its spheres overlap far.", "values": [{"distance_Å": 0.8, "all_electrons_eV": 199.4, "VASP_eV": {"K_pv and Zn at 400 eV": 321.3, "K_sv and Zn at 400 eV": 289.4, "K_sv_GW and Zn_sv_GW at 900 eV": 294.0}, "error_in_%": {"K_pv and Zn at 400 eV": 61.2, "K_sv and Zn at 400 eV": 45.2, "K_sv_GW and Zn_sv_GW at 900 eV": 47.5}}, {"distance_Å": 0.9, "all_electrons_eV": 128.3, "VASP_eV": {"K_pv and Zn at 400 eV": 218.0, "K_sv and Zn at 400 eV": 176.4, "K_sv_GW and Zn_sv_GW at 900 eV": 178.2}, "error_in_%": {"K_pv and Zn at 400 eV": 69.8, "K_sv and Zn at 400 eV": 37.4, "K_sv_GW and Zn_sv_GW at 900 eV": 38.8}}, {"distance_Å": 1.0, "all_electrons_eV": 85.01, "VASP_eV": {"K_pv and Zn at 400 eV": 146.8, "K_sv and Zn at 400 eV": 108.7, "K_sv_GW and Zn_sv_GW at 900 eV": 108.1}, "error_in_%": {"K_pv and Zn at 400 eV": 72.7, "K_sv and Zn at 400 eV": 27.8, "K_sv_GW and Zn_sv_GW at 900 eV": 27.1}}, {"distance_Å": 1.1, "all_electrons_eV": 56.88, "VASP_eV": {"K_pv and Zn at 400 eV": 98.02, "K_sv and Zn at 400 eV": 69.3, "K_sv_GW and Zn_sv_GW at 900 eV": 66.21}, "error_in_%": {"K_pv and Zn at 400 eV": 72.3, "K_sv and Zn at 400 eV": 21.8, "K_sv_GW and Zn_sv_GW at 900 eV": 16.4}}, {"distance_Å": 1.2, "all_electrons_eV": 38.31, "VASP_eV": {"K_pv and Zn at 400 eV": 64.95, "K_sv and Zn at 400 eV": 45.55, "K_sv_GW and Zn_sv_GW at 900 eV": 41.71}, "error_in_%": {"K_pv and Zn at 400 eV": 69.5, "K_sv and Zn at 400 eV": 18.9, "K_sv_GW and Zn_sv_GW at 900 eV": 8.9}}, {"distance_Å": 1.3, "all_electrons_eV": 26.1, "VASP_eV": {"K_pv and Zn at 400 eV": 42.76, "K_sv and Zn at 400 eV": 30.4, "K_sv_GW and Zn_sv_GW at 900 eV": 27.29}, "error_in_%": {"K_pv and Zn at 400 eV": 63.8, "K_sv and Zn at 400 eV": 16.5, "K_sv_GW and Zn_sv_GW at 900 eV": 4.6}}, {"distance_Å": 1.4, "all_electrons_eV": 18.1, "VASP_eV": {"K_pv and Zn at 400 eV": 28.08, "K_sv and Zn at 400 eV": 20.55, "K_sv_GW and Zn_sv_GW at 900 eV": 18.53}, "error_in_%": {"K_pv and Zn at 400 eV": 55.1, "K_sv and Zn at 400 eV": 13.5, "K_sv_GW and Zn_sv_GW at 900 eV": 2.3}}, {"distance_Å": 1.5, "all_electrons_eV": 12.84, "VASP_eV": {"K_pv and Zn at 400 eV": 18.55, "K_sv and Zn at 400 eV": 14.21, "K_sv_GW and Zn_sv_GW at 900 eV": 13.0}, "error_in_%": {"K_pv and Zn at 400 eV": 44.5, "K_sv and Zn at 400 eV": 10.7, "K_sv_GW and Zn_sv_GW at 900 eV": 1.3}}, {"distance_Å": 1.6, "all_electrons_eV": 9.308, "VASP_eV": {"K_pv and Zn at 400 eV": 12.46, "K_sv and Zn at 400 eV": 10.1, "K_sv_GW and Zn_sv_GW at 900 eV": 9.391}, "error_in_%": {"K_pv and Zn at 400 eV": 33.9, "K_sv and Zn at 400 eV": 8.5, "K_sv_GW and Zn_sv_GW at 900 eV": 0.9}}, {"distance_Å": 1.8, "all_electrons_eV": 5.155, "VASP_eV": {"K_pv and Zn at 400 eV": 6.135, "K_sv and Zn at 400 eV": 5.473, "K_sv_GW and Zn_sv_GW at 900 eV": 5.205}, "error_in_%": {"K_pv and Zn at 400 eV": 19.0, "K_sv and Zn at 400 eV": 6.2, "K_sv_GW and Zn_sv_GW at 900 eV": 1.0}}, {"distance_Å": 2.0, "all_electrons_eV": 2.939, "VASP_eV": {"K_pv and Zn at 400 eV": 3.34, "K_sv and Zn at 400 eV": 3.093, "K_sv_GW and Zn_sv_GW at 900 eV": 2.985}}]}, "run_times": ["a free atom's levels in PySCF, in r²SCAN and then Hartree–Fock, to choose its frozen core, 2 runs (1 atoms): 3 s each on 16 vCPUs (AMD EPYC).", "all-electron runs of a free atom in PySCF: a search of its configurations in r²SCAN, and then LDA, PBE0, ωB97M-V, Hartree–Fock, MP2 and CCSD(T), 2 runs (1 atoms): 12 to 18 s each on 16 vCPUs (AMD EPYC).", "all-electron runs of the pair at each distance in PySCF: a search of its configurations in r²SCAN, and then LDA, PBE0, ωB97M-V, Hartree–Fock, MP2 and CCSD(T) (2 atoms): 1,550 s on 32 vCPUs (AMD EPYC).", "a search of the pair's configurations, in all-electron Hartree–Fock in PySCF (2 atoms): 548 s on 16 vCPUs (Intel Xeon).", "all-electron r²SCAN single points without spin in PySCF, of the pair and its atoms (2 atoms): 48 s on 16 vCPUs (AMD EPYC)."]}